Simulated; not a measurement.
{"formula": "Ca4ZrPd5", "space_group": "P4/mmm", "property": "relaxed structure and formation energy", "method": {"name": "r²SCAN", "program": "dft", "known_error": "On alloys and other crystals with few anions or none in our tests, it missed measured formation enthalpies by 0.05 eV per atom and volumes by 1.5% on average. Its competing phases and elements may have used any of our builds. Put on one zero, their energies agreed within 0.13 meV per atom in nine of ten, but about one magnetic run in fifty ended in another state."}, "notes": ["A learned potential took the relaxation's first steps, and DFT finished it. No distortion of lower symmetry was looked for, except any that an order of spins or orbitals brings, so the crystal may be unstable against one.", "The hull is built from a list of measured and predicted phases of these elements, in the same method. Most of those were relaxed by a learned potential and then loosely by DFT, which in a few left the potential's cell as it was.", "In our tests the cohesive energies of 22 transition metals missed by 0.4 eV per atom on average, and a compound carries its elements' errors in proportion.", "The states at the Fermi level are averaged over about 0.1 eV.", "A label such as Ca1 counts that element's sites, in the structure's order.", "Our list of phases has no other structure of this formula, so none was compared."], "structure": {"cell": {"a": 3.44, "c": 17.808}, "sites": [["Ca", "2g", 0, 0, 0.1989], ["Ca", "2g", 0, 0, 0.3994], ["Zr", "1a", 0, 0, 0], ["Pd", "1d", 0.5, 0.5, 0.5], ["Pd", "2h", 0.5, 0.5, 0.0806], ["Pd", "2h", 0.5, 0.5, 0.2989]], "relaxed_in": "r²SCAN", "before_relaxation": {"source": "a calculated one from the Alexandria database", "space_group": "P4/mmm", "cell": {"a": 3.478, "c": 17.827}, "sites": [["Ca", "2g", 0, 0, 0.1992], ["Ca", "2g", 0, 0, 0.3994], ["Zr", "1a", 0, 0, 0], ["Pd", "1d", 0.5, 0.5, 0.5], ["Pd", "2h", 0.5, 0.5, 0.0812], ["Pd", "2h", 0.5, 0.5, 0.2987]]}}, "values": {"formation_energy_eV_per_atom": -0.67, "energy_above_hull_meV_per_atom": 16, "cohesive_energy_eV_per_atom": 4.12, "band_gap_eV": 0.0, "states_at_fermi_level_per_eV_per_atom": 0.41, "unenhanced_sommerfeld_coefficient_mJ_per_K2_per_mol_of_atoms": 0.97, "density_g_per_cm3": 6.18, "volume_Å3_per_atom": 21.07, "magnetic_order": "none", "dimensions_of_bonding": 3, "is_polar": false, "nearest_neighbours_Å": {"Zr–Pd": 2.82, "Ca–Pd": 3.01}, "neighbours": {"Ca1": "8 Pd (4 at 3.01 and 4 at 3.22 Å), 4 Ca at 3.44 Å and 1 Zr at 3.54 Å", "Ca2": "8 Pd at 3.02 Å and 4 Ca at 3.44 Å", "Zr": "8 Pd at 2.82 Å, 4 Zr at 3.44 Å and 2 Ca at 3.54 Å", "Pd1": "8 Ca at 3.02 Å and 4 Pd at 3.44 Å", "Pd2": "4 Zr at 2.82 Å, 5 Pd (1 at 2.87 and 4 at 3.44 Å) and 4 Ca at 3.22 Å", "Pd3": "8 Ca (4 at 3.01 and 4 at 3.02 Å) and 4 Pd at 3.44 Å"}, "lowest_mixture_of_other_formulas": [{"formula": "Ca3Pd2", "space_group": "R-3", "share_of_atoms": 0.6, "formation_energy_eV_per_atom": -0.621, "structure_is_from": "the Materials Project"}, {"formula": "ZrPd3", "space_group": "P6_3/mmc", "share_of_atoms": 0.24, "formation_energy_eV_per_atom": -0.847, "structure_is_from": "the Materials Project"}, {"formula": "CaZrPd2", "space_group": "P4/mmm", "share_of_atoms": 0.16, "formation_energy_eV_per_atom": -0.688, "structure_is_from": "OQMD"}], "energy_above_that_mixture_meV_per_atom": 16}, "notes_on_the_results": {"notes": ["The formation energy is relative to fcc Ca, ω-Zr (lower in r²SCAN than its usual form) and fcc Pd (ferromagnetic in r²SCAN, unlike the real metal; the moments lower that metal by about 10 meV per Pd atom).", "No lower state came from starting with parallel or opposed spins."]}, "run_times": {"relaxation_and_ground_state": ["The learned potential PET-MAD, first guess at the structure, which DFT may not use (10 atoms): 16 s on 4 vCPUs (AMD EPYC).", "r²SCAN single point, 9 runs: from 8 s (10 atoms, 144 k-points, light settings) to 32 s (20 atoms, 72 k-points, spin-polarised, light settings) on 4 vCPUs (AMD EPYC), summing to 2.4 min.", "r²SCAN single point, 3 runs (20 atoms, spin-polarised, light settings): from 12 s (81 k-points) to 18 s (72 k-points) on 16 vCPUs (AMD EPYC), summing to 47 s.", "r²SCAN relaxation (10 atoms, 256 k-points, 5 steps): 13 s on 16 vCPUs (AMD EPYC).", "r²SCAN single point with band energies (10 atoms, 256 k-points, bands at 130 k-points): 15 s on 16 vCPUs (AMD EPYC).", "Together these used 31 vCPU-minutes."]}}